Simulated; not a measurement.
{"formula": "MgO", "space_group": "Fm-3m", "property": "phonon-limited carrier mobility", "of": {"carriers": "holes"}, "method": {"name": "Iterated Boltzmann equation with all phonons and electron–phonon matrix elements in PBEsol at the structure given, dipoles and quadrupoles included, on bands that our own script fitted to HSE06's, with spin–orbit coupling in the bands but not in the permittivities", "program": "ABINIT 10.8.3, and our DFT code for HSE06's bands", "known_error": "It leaves out defects, dopants, polarons and two-phonon scattering, and in our tests ten mobilities of crystals without oxygen came out 0.7 to 3.2 times those measured, and those of KTaO₃'s and anatase's electrons, which lie in bands of d states, five and eight times."}, "notes": ["The remaining notes are on the crystal's structure and ground state.", "The gap in r²SCAN is typically 20 to 30% too narrow, by our tests."], "caution": "The crystal's structure or ground state is in some doubt; see the notes after the results.", "structure": {"cell": {"a": 4.204}, "sites": [["Mg", "4a", 0, 0, 0], ["O", "4b", 0.5, 0.5, 0.5]], "relaxed_in": "r²SCAN", "starting_structure": "a measured one from the Crystallography Open Database"}, "values": {"drift_mobility_300K_cm2_per_V_s": 15, "weighted_mobility_300K_cm2_per_V_s": 110, "diffusion_coefficient_300K_cm2_per_s": 0.39, "momentum_relaxation_time_300K_fs": 21, "acoustic_branches_share_of_resistance_to_nearest_5_percent": 20, "conductivity_mass_300K_in_electron_masses": 2.4, "density_of_states_mass_of_all_valleys_300K_in_electron_masses": 3.7, "effective_density_of_states_300K_1e19_per_cm3": 18, "modelled_seebeck_coefficient_at_1e18_per_cm3_300K_microvolt_per_K": 630, "modelled_highest_power_factor_300K_microwatt_per_cm_K2": 16, "electronic_permittivity": 2.9, "static_permittivity": 10.0, "highest_phonon_energy_meV": 90}, "measured": ["The measured static permittivity is 9.83, at 300 K, by the method of substitution, on a single crystal (Fontanella et al., Journal of Applied Physics, 1974).", "The measured electronic permittivity is 2.95, at 295 K, by infrared reflectance, on a single crystal (Sun et al., arXiv:0704.2267, 2007).", "A static permittivity can change greatly with temperature where a phonon is soft."], "ground_state": {"method": "r²SCAN", "program": "our DFT code", "energy_above_hull_meV_per_atom": 0, "magnetic_order": "none"}, "notes_on_the_results": {"notes": ["The holes lie in one valley at Γ. The band nearest the gap holds 77% of the holes, and the next bands hold the rest.", "The permittivities are PBEsol's, with its gap widened by 1.82 eV, as much as HSE06 widens it between PBEsol's edges. 1/ε∞ − 1/ε₀, together with the polar phonons' energy, sets how strongly those of long wavelength scatter. At shorter wavelengths the scattering keeps more of PBEsol's own screening.", "The Seebeck coefficient and the power factor are from a model with these carriers alone, in which the conductivity is a power of the energy, fitted to the Boltzmann equation's solution. The power factor is the highest within the doping that the model covers, at about 3 × 10²⁰ per cm³. The model leaves out scattering by dopants, screening by their carriers, and phonon drag. In our tests on 19 samples of seven crystals, within the doping that it covers, it gave 0.3 to 1.4 times the measured Seebeck coefficients, and typically 0.8 times. It gave 1.2 to 6 times four measured power factors. Whether a crystal with so wide a gap can be doped that far isn't calculated.", "With PBEsol's own bands (conductivity mass 2.6 mₑ) and electronic permittivity (3.2), the mobility would be about 0.85 times as high. With a third as many wavevectors for the carriers, the mobility is 5% lower.", "The Fröhlich coupling constant is roughly 5, by the highest phonon alone, so the holes are polarons that are heavier than their bands say, and these lowest-order rates of scattering are rough.", "The remaining notes are on the crystal's structure and ground state.", "Learned potentials relaxed some other structures of this formula and put them higher, and DFT didn't calculate them, so one may still be lower."]}, "run_times": {"this_property": ["ABINIT, PBEsol search for band valleys with its ground state (2 atoms, bands with spin–orbit coupling): 58 s on 32 vCPUs (AMD EPYC).", "ABINIT, PBEsol DFPT electron–phonon coupling with its ground state and iterative Boltzmann mobilities (2 atoms, 6×6×6 q-mesh, k-meshes up to 40×40×40 near the band edge, bands with spin–orbit coupling): 20 min on 32 vCPUs (Intel Xeon)."]}}